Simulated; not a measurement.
{"formula": "MgIrF6", "space_group": "R-3", "property": "lattice thermal conductivity", "of": {"temperature_K": 300}, "method": {"name": "the phonons' Boltzmann equation with three-phonon, four-phonon and isotope scattering but none by spins, and wave-like tunnelling between branches, on forces from r²SCAN", "program": "The DFT code, phono3py 4.13 and FourPhonon 1.3, with our own scripts for the force constants", "known_error": "Our test against measurement left out runs that failed such a check."}, "notes": ["The crystal is taken as perfectly ordered, and any mixing of its elements on one kind of site, as in a solid solution, would usually lower the conductivity, and greatly if their masses differ widely.", "The forces are those of the ferromagnetic state that was calculated, at 0 K. Heat that the spins carry is left out, and so is their scattering of phonons. That scattering would lower the lattice's part, above all where the spins are disordered. In our test at 300 K, MnF₂, MnO and MnTe, and NiO and Fe₂O₃ with a U, came out at 0.7 to 1.4 times their measured conductivities, but Cr₂O₃ at 3.4 times.", "Wavevectors q are in the reciprocal axes of the conventional cell.", "The values leave out spin–orbit coupling.", "The remaining notes are on the crystal's structure and ground state.", "With spin–orbit coupling a gap in r²SCAN is usually too narrow, so it needn't be nearer the real one than the gap without.", "The magnetic orders were compared without spin–orbit coupling, which is strong on Ir, and can change which is lowest.", "r²SCAN can choose the wrong magnetic order, or give one to a crystal that really has none."], "caution": "Some of these results are doubtful; see the notes after them.", "structure": {"cell": {"a": 5.025, "c": 13.673}, "sites": [["Mg", "3a", 0, 0, 0], ["Ir", "3b", 0, 0, 0.5], ["F", "18f", 0.0059, 0.3696, 0.2498]], "relaxed_in": "r²SCAN", "starting_structure": "a calculated one, made by putting other elements into a structure from the Materials Project or the Crystallography Open Database and relaxing it with the learned potential PET-OMat"}, "values": {"conductivity_W_per_m_K": null}, "ground_state": {"method": "r²SCAN", "program": "dft", "energy_above_hull_meV_per_atom": 0, "magnetic_order": "ferromagnetic", "kind_of_order_is_decided_in_this_method": false}, "notes_on_the_results": {"notes": ["The conductivity isn't settled, since the fitted force constants miss the cubic forces by 25.2%, where the limit is 25%. That is a failure of the fit, which in a magnet or a metal can come of the electrons changing their state as the atoms move.", "The solution itself came to 7.65 W/(m K), as a mean over directions. That and the figures below may be far off, and count as no values. The force constants were fitted to the forces in 170 randomly displaced supercells, with Born charges found by perturbation theory with PBEsol+U, on the crystal as relaxed in that, with a U of 2.5 eV on Ir.", "By direction, the solution came to 6.92 W/(m K) in the plane of a and b, and 9.12 along c.", "The heat capacity is 2.72 MJ/(m³ K). In displacements as large as classical thermal motion's, the cubic forces are 18% of the harmonic ones. The strongest bonds set that figure, which says little of a loosely held atom. Over all the modes, most of which carry little heat, the phonons' widths are on average 2.7% of their frequencies. Four-phonon collisions make 9% of the scattering of those that carry the heat.", "Half of the heat is carried by phonons below 60 cm⁻¹, and nine tenths below 204, in a spectrum that reaches 657 and whose widest gap runs from 318 to 355. Half is carried by free paths of over 26 nm, in modes that hold 2.3% of the heat capacity. Half is carried by phonons that are faster than 2.8 km/s, and half by those that live longer than 9.6 ps. These medians follow whichever modes still carry the heat, so more scattering can raise them.", "By frequency, in steps of 50 cm⁻¹ from zero, the shares of the heat are 39, 44, 4, 3, 4 and 4%, with 3% above 300. By branch, counted from the lowest at each wavevector, the first 6 carry 36, 30, 20, 0, 1 and 2%, and the other 18 together 11%.", "These are the 8 modes with the largest shares of the heat on this mesh of 1,089 wavevectors, each with its number of equivalent wavevectors, its frequency, speed and lifetime, and their joint share: branch 1 at q = (1/11, 0, 0), ×6, 16 cm⁻¹, 3.6 km/s, 63 ps, 4.2%; branch 2 at q = (1/11, 0, 0), ×6, 17 cm⁻¹, 3.6 km/s, 55 ps, 3.8%; branch 3 at q = (1/11, 0, 0), ×6, 27 cm⁻¹, 4.4 km/s, 24 ps, 2.4%; branch 2 at q = (0, 1/11, 1/3), ×6, 23 cm⁻¹, 2.9 km/s, 35 ps, 1.5%; branch 3 at q = (0, 0, 1/3), ×2, 33 cm⁻¹, 4.0 km/s, 38 ps, 1.4%; branch 3 at q = (1/11, 0, 1/3), ×6, 42 cm⁻¹, 3.9 km/s, 17 ps, 1.4%; branch 2 at q = (2/11, 0, 0), ×6, 35 cm⁻¹, 3.6 km/s, 24 ps, 1.2%; branch 2 at q = (1/11, 1/11, 1/3), ×6, 35 cm⁻¹, 3.6 km/s, 21 ps, 1.1%. The modes nearest Γ also stand for the longer waves that the mesh misses, so their shares, and those of the lowest frequencies, depend on the mesh.", "It would be 10% higher without four-phonon scattering, the same with one isotope of each element, and 1% lower by relaxation times, which treat every collision as resisting the flow. Tunnelling between modes gives 4% of it, or 0.33 W/(m K), which is left out of the shares of the heat above. Our own correction for the longest sound waves, which phono3py's mesh samples poorly, gives 8% of the conductivity. In grains of 100 nm, whose walls scatter every phonon, it is 5.72 W/(m K), or 75% as much. That includes 0.34 W/(m K) of tunnelling, which was calculated again with the walls' scattering added to the modes' widths. Of the heat in those grains, tunnelling aside, half is carried below 68 cm⁻¹ and nine tenths below 235, and the lowest three branches carry 80%. With tunnelling, the conductivity within such a grain is 5.20 W/(m K) along a, 5.20 along b and 6.76 along c. Tunnelling isn't calculated again for the mean values without four-phonon scattering and with one isotope of each element, but is held at 0.33 W/(m K).", "By the fitted force constants, the lowest optical mode at Γ is 132 cm⁻¹, with 100% of its kinetic energy on F; and the lowest mode of the waves that double the cell, at q = (0, 1/2, 1), is 63 cm⁻¹, with 65% of its kinetic energy on Ir and 28% on F. A mode can be low because its atoms are heavy, so these shares needn't show which atom is held most loosely.", "A separate calculation of its harmonic spectrum, by frozen waves, found no imaginary mode at its own wavevectors.", "The remaining notes are on the crystal's structure and ground state.", "The magnetic order is undecided, since the lowest states are too close to rank with confidence.", "The gap depends on the order: in r²SCAN and on the same k-points, another state, with opposed spins and no net moment, has a gap that is 0.06 eV wider.", "Without a U, the gap in r²SCAN of a compound with moments on an open d shell can be several times too narrow.", "Spin–orbit coupling takes the ground state's largest spin moment from 0.52 to 0.31 μB."]}, "run_times": {"this_property": ["Drawing of randomly displaced supercells: 2 s on 4 vCPUs (AMD EPYC).", "r²SCAN single point, 78 runs (spin-polarised): from 22 s (24 atoms, 60 k-points) to 2.4 min (40 atoms, 36 k-points) on 16 vCPUs, summing to 83 min.", "r²SCAN single point, 81 runs (spin-polarised): from 39 s (24 atoms, 60 k-points) to 9.4 min (40 atoms, 36 k-points) on 4 vCPUs, summing to 4.4 h.", "r²SCAN single point, 15 runs (spin-polarised): from 4 s (32 atoms, 45 k-points) to 8 s (40 atoms, 98 k-points) on one H100 GPU, summing to 75 s.", "PBEsol+U single point, 6 runs (8 atoms, spin-polarised): from 3 s (4×4×4 k-mesh, light settings) to 6 s (432 k-points) on 4 vCPUs, summing to 28 s.", "PBEsol+U search for the lowest filling of the orbitals, 2 runs (8 atoms, 3×3×3 k-mesh, spin-polarised, light settings): 1 to 10 s each on 4 vCPUs.", "PBEsol+U relaxation (8 atoms, 6×6×6 k-mesh, spin-polarised, 8 steps): 11 s on 4 vCPUs (AMD EPYC).", "PBEsol+U single point with band energies, 2 runs (8 atoms, 432 k-points, spin-polarised): 9 s (bands at 50 k-points) and 39 s (bands at 247 k-points) on 4 vCPUs (Intel Xeon).", "PBEsol+U DFPT permittivity and Born charges with their ground state (8 atoms, 6×6×6 k-mesh, 6×6×6 k-mesh for the field's response in a reduced basis, 8×8×8 k-mesh for the sum of the electric susceptibility, spin-polarised): 18 min on 4 vCPUs (AMD EPYC 7571).", "phono3py and FourPhonon, phonon Boltzmann transport with three-phonon scattering and randomly sampled four-phonon processes, after a fit of force constants to given forces (8 atoms, 1,089 three-phonon q-points): 3.0 min on 16 vCPUs (Intel Xeon).", "Together these used 42 vCPU-hours and 75 s of an H100."]}}